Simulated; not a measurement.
{"formula": "Fe7Si2O12", "space_group": "C2/c", "property": "refractive index and optical absorption", "method": {"name": "r²SCAN+U by independent particles, moved to HSE06's gap, without excitons, local fields, phonons or spin–orbit coupling", "program": "dft", "known_error": "We have no test on magnets, and in our tests on 54 other crystals with direct gaps over 1.2 eV, it missed the refractive index measured below the gap by 3% on average."}, "notes": ["HSE06 can hold up moments and open a false gap in a compound that is really a metal, as many with one d electron or a mixed valence are.", "The onsets share the error of HSE06's gap. In our tests on 44 magnetic insulators of 3d metals, HSE06 missed the measured gap, mostly an edge of absorption, by 0.7 eV on average, and was usually too wide.", "Coordinates of k are in the reciprocal axes of the conventional cell.", "The remaining notes are on the crystal's structure and ground state.", "In our tests on oxides, the gap in r²SCAN with a U missed measured ones by 0.5 eV on average, and was about as often too wide as too narrow.", "r²SCAN+U can choose the wrong magnetic order, or give one to a crystal that really has none."], "caution": "Some of these results are doubtful; see the notes after them.", "structure": {"cell": {"a": 8.3, "b": 8.292, "c": 13.233, "beta": 108.66}, "sites": [["Fe", "4a", 0, 0, 0], ["Fe", "4c", 0.25, 0.25, 0], ["Fe", "4e", 0, 0.872, 0.25], ["Fe", "8f", 0.0796, 0.2509, 0.162], ["Fe", "8f", 0.1676, 0.4976, 0.3362], ["Si", "8f", 0.1704, 0.3737, 0.586], ["O", "8f", 0.0182, 0.2556, 0.5101], ["O", "8f", 0.0793, -0.0001, 0.1581], ["O", "8f", 0.0928, 0.4888, 0.6607], ["O", "8f", 0.1759, 0.2567, 0.8401], ["O", "8f", 0.1754, 0.2424, 0.3379], ["O", "8f", 0.2488, 0.4867, 0.5096]], "relaxed_in": "r²SCAN+U (U = 2.5 eV on Fe)", "starting_structure": "a calculated one from the Materials Project"}, "values": {"refractive_index_at_long_wavelengths": 2.32, "electronic_permittivity": 5.36, "refractive_index_at_589_nm": 1.73, "refractive_index_at_589_nm_by_polarisation": {"along b": 1.44, "at 39° from a": 1.82, "at 20° from c": 1.94}, "birefringence_at_long_wavelengths": 0.211, "birefringence_at_589_nm": 0.496, "abbe_number": null, "onset_of_direct_absorption_at_1_per_μm_eV": 0.91, "onset_above_band_gap_eV": 0.08, "onset_of_direct_absorption_at_10_per_μm_eV": 1.42, "direct_absorption_at_589_nm_per_μm": 11, "efficiency_of_an_ideal_solar_cell_0.5_μm_thick_by_direct_absorption_percent": 24.9}, "ground_state": {"method": "r²SCAN+U", "program": "dft", "energy_above_hull_meV_per_atom": 21, "magnetic_order": "ferrimagnetic"}, "notes_on_the_results": {"notes": ["Every transition is moved up by 0.49 eV, which makes the least direct gap 0.91 eV, as in HSE06. The band gap in HSE06 is 0.82 eV, and without phonons nothing is absorbed between the two.", "The transition across r²SCAN+U's least direct gap, at the zone-boundary point k = (0.5, 0.5, 0), is weak: its Kane energy 2|p|²/m is 0.03 eV, as a mean over polarisations. No transition at that point up to 3.0 eV higher has a mean Kane energy of 1 eV.", "The polarisations' onsets lie close together: their spread, from where one reaches 1 per μm to where all do, is 0.07 eV.", "Up to 8 eV, the mean ε₂, smoothed by 0.1 eV, has peaks of 2.5 at 1.1 eV, 2.7 at 1.4 eV and 1.8 at 4.4 eV.", "Light of 589 nm lies above the direct gap, so the index there is the real part of a complex one, which we haven't tested and which can change fast with the wavelength. The mean index rises by 0.1437 from 656 to 486 nm, for an Abbe number of 5.0, which doesn't count, since the crystal absorbs at or near those wavelengths.", "Sunlight (AM1.5G) offers 53.2 mA/cm² above the band gap of 0.82 eV, of which a film 500 nm thick on a mirror, with no reflection at its front, absorbs 50.4 by direct transitions. With only the radiative loss of a perfect absorber with that gap, a film's efficiency would be 24.9%. That is as uncertain as the absorption near the edge.", "The shift exceeds the gap that it corrects, so the strength of the absorption near the edge is uncertain. Where that absorption is strong, the index is uncertain too, even at long wavelengths. In a magnet one shift for all transitions is crude, and those within an ion's own shell, which colour many such crystals, are missing."]}, "run_times": {"this_property": ["HSE06 single point with band energies, 3 runs (42 atoms, 30 k-points, spin-polarised): from 2.2 min (bands at 8 k-points) to 5.2 min (bands at 4 k-points) on 32 vCPUs, summing to 12 min.", "PBEsol+U single point, 2 runs (42 atoms, 9 k-points, spin-polarised): 18 to 30 s each on 4 vCPUs (Intel Xeon).", "PBEsol+U search for the lowest filling of the orbitals (42 atoms, 9 k-points, spin-polarised, light settings): 4.7 min on 4 vCPUs (Intel Xeon).", "r²SCAN+U single point with independent-particle optics (42 atoms, 120 k-points, 386 bands, k·p interpolation between the k-points, spin-polarised): 2.8 min on 16 vCPUs (AMD EPYC).", "r²SCAN+U single point with independent-particle optics (42 atoms, 120 k-points, 1 k-point for the optics, 117 empty bands, spin-polarised): 2.9 min on 16 vCPUs (AMD EPYC).", "Together these used 8.4 vCPU-hours."]}}